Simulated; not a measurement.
{"series": "A molecule breaks one of a surface atom's bonds (the etchant: Cl₂; the proton's relay: none; the atom's end groups: Br₃; the atom's bonds to the solid: 1; the earlier steps: 2 × Br₂; the kind of bond: one to the solid)", "what_changes": "the surface and its site", "about": "These values are gathered from the members' own records, and the series may have further members that aren't given here. A pair of members is compared in the methods that have both. The methods disagree on it if two put it in opposite orders, each by more than any stated margin, and it's otherwise too close to tell if one is within that margin. Signs are counted likewise. A percentage is null where the mean size is within the margin. Agreement between methods doesn't show that they're right.", "quantities": [{"quantity": "the reaction energy, in eV", "methods_and_checks": ["Plane-wave PAW DFT on slabs in VASP 6.6.1, with no zero-point terms. A learned potential proposed the structures, r²SCAN+rVV10 converged them, and any other method is a single point on those. Where 17 saddles from the same search were set against experiments, mostly for small molecules on silicon and metals, r²SCAN+rVV10's energy from the gas was off by 0.38 eV on average (70% of their mean size), and too low in 16. Against seven measured activation energies of eliminations from silanes, halodisilanes and germanes in the gas, r²SCAN+rVV10 with zero-point terms was off by 0.18 eV on average (8%), and missed our mark on the changes between like reactions (0.28 eV off, or about 100% of their mean size). On those molecules ωB97M-V (7%) and CCSD(T) (5%) met our marks. The highest step of one atom's removal didn't predict the measured activation energies of eight whole etches of Si and SiO₂, and missed our mark. Three of those, all by halogens or their atoms, had a stage for which no path to a stable product was found, and the other five were off by 0.8 eV on average (about 80%). These checks, and any counts of repeated searches, are from calculations in our DFT code, another code. The quickest 26 of 28 steps that were searched afresh in both codes had the same sort of outcome, though in one a search found only a part of the path. Their r²SCAN+rVV10 barriers and other energies differed by a mean 0.018 eV (under 2%), and by at most 0.05 eV but for two reaction energies (0.13 and 0.28 eV), whose searches probably found different products. The other 2 weren't compared. RPBE has no dispersion term, so can put a state that dispersion binds, as it does a large adsorbed molecule, far too high. The methods' agreement is therefore also counted without it."], "members": [{"member": "Ge(100)-(2×1), with one Br on each dimer atom; site 1; (*Ge)GeBr₃; bond to *Ge (a back bond)", "note": "Its own record lists a doubt. Earlier steps left its group in a pit, and the value includes the relief of any strain there. Its layer is crowded, and the value includes that strain or its relief.", "r²SCAN+rVV10": -3.69, "HSE06-D3(BJ)": -3.28, "rev-vdW-DF2": -3.16, "RPBE": -4.78}, {"member": "Si(100)-(2×1), with one Br on each dimer atom; site 1; (*Si)SiBr₃; bond to *Si (a back bond)", "note": "Its own record lists a doubt. Earlier steps left its group in a pit, and the value includes the relief of any strain there. Its layer is crowded, and the value includes that strain or its relief.", "r²SCAN+rVV10": -5.45, "HSE06-D3(BJ)": -4.8, "rev-vdW-DF2": -4.8, "RPBE": -6.46}], "agreement": {"margin": 0.03, "all methods but RPBE": {"on_each_member's_sign": {"agree": 2, "disagree": 0}, "on_each_pair's_order": {"agree": 1, "disagree": 0}}, "all methods": {"on_each_member's_sign": {"agree": 2, "disagree": 0}, "on_each_pair's_order": {"agree": 1, "disagree": 0}}, "HSE06-D3(BJ) against r²SCAN+rVV10": {"on_each_member's_sign": {"agree": 2, "disagree": 0}, "on_each_pair's_order": {"agree": 1, "disagree": 0}, "mean_difference": 0.53, "mean_absolute_difference_as_percent_of_the_mean_size": 11.6, "mean_absolute_difference_in_changes_between_members_as_percent_of_their_mean_size": 13.6}, "rev-vdW-DF2 against r²SCAN+rVV10": {"on_each_member's_sign": {"agree": 2, "disagree": 0}, "on_each_pair's_order": {"agree": 1, "disagree": 0}, "mean_difference": 0.59, "mean_absolute_difference_as_percent_of_the_mean_size": 12.9, "mean_absolute_difference_in_changes_between_members_as_percent_of_their_mean_size": 6.8}, "RPBE against r²SCAN+rVV10": {"on_each_member's_sign": {"agree": 2, "disagree": 0}, "on_each_pair's_order": {"agree": 1, "disagree": 0}, "mean_difference": -1.05, "mean_absolute_difference_as_percent_of_the_mean_size": 23.0, "mean_absolute_difference_in_changes_between_members_as_percent_of_their_mean_size": 4.5}}}]}